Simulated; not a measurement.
{"molecule": "CoCp(CO)(SMe2)", "what": "How carbonyl(cyclopentadienyl)(dimethyl sulfide)cobalt ionises, takes up an electron and breaks into ions, in the gas", "formula": "C8H11CoOS", "ligands": {"Cp": "cyclopentadienyl", "CO": "carbonyl", "SMe2": "dimethyl sulfide"}, "about": "Each species is calculated as one molecule in vacuum, in its lowest form found. Molecules are chosen to fill series, and some have never been made.", "series": ["The ions of MCp(CO)(SMe2), in the gas", "The ions of CoCp(CO)L (L neutral), in the gas", "Ions by the loss of Cp from MCp(CO)(SMe2), in the gas", "Ions by the loss of Cp from CoCp(CO)L (L neutral), in the gas", "Ions by the loss of CO from MCp(CO)(SMe2), in the gas", "Ions by the loss of CO from CoCp(CO)L (L neutral), in the gas", "Ions by the loss of SMe2 from MCp(CO)(SMe2), in the gas", "Ions by the loss of L from CoCp(CO)L (L neutral), in the gas"], "method": {"program": "PySCF 2.15.1, with density fitting. Our own code converges most of its orbitals, by direct minimisation, moves the atoms, and does some of its sums in a faster order.", "structures": "Relaxed in ωB97X-D3(BJ) and def2-TZVP (def2-SVP on C and H past 12 atoms), with core potentials beyond Kr, and with diffuse s and p functions for an anion. Differences of its forces gave the harmonic vibrations. Hirshfeld's charges and spins rest on spherical, spin-restricted Hartree–Fock atoms in their ground configurations, with fractional fillings.", "search": "A neutral's shapes, conformers and spins were searched with the learned potential OrbMol-v2, and then with DFT. Each ion was relaxed in its likely spins, first in def2-SVP, from the neutral's structure, from forms that the potential proposed and, with up to 8 atoms, from stretched and bent ones. It's the lowest form that any start reached, even if its bonds changed. Other isomers weren't searched for, and may lie lower. A second search for CoCp(CO)(SMe2)⁻ started with a neutral ligand pulled off. DFT then also relaxed CoCp(CO)(SMe2)⁻, Co(CO)(SMe2)⁻ and CoCp(SMe2)⁻ from the potential's forms with an S–C bond of the dimethyl sulfide broken. No neutral had such a start, so an affinity to one of those forms includes the energy of its change of bonds. Whatever its spin, such a further form is given only if, with the shared terms, it's over 0.05 eV below the first in ωB97M-V, and below it in another functional too, or if the first search gave no form.", "energies": "Differences of single points on those structures, with all electrons and scalar relativity (X2C), in x2c-TZVPPall with diffuse s, p and d functions (on H, x2c-TZVPall with a diffuse s). Each electronic state is the lowest found in ωB97X-D3(BJ), and the other methods start from it. Open shells are unrestricted, and so is a singlet where that was found to lower it. The main method is ωB97M-V, whose VV10 term is added after convergence, and B2GP-PLYP is a double hybrid. Each species has the spin that is lowest in ωB97M-V, unless all three other functionals put another lower. PBE0, and r²SCAN more so, tend to spread a hole or an extra electron too widely, which makes such ions too stable. An anion counts only if it holds its electron, in ωB97M-V and at its own structure, since the energy of one that doesn't depends on the basis.", "shared_terms": "Every method's value includes the same spin–orbit shift, from two-component X2C with Boettger's screening, in a split-valence basis, with 30% exact and 70% non-collinear Slater exchange, whose spin part is scaled where a transition metal's spin would otherwise change. In tests that scaling itself lowered a state by up to 0.14 eV (2% of an ionisation energy), and which states had it isn't recorded. The shift can also miss much of a degenerate level's lowering, which matters most in small radicals of heavy metals. Adiabatic values and thresholds are for 0 K, with the same unscaled zero-point energies. Vertical ones have none. An affinity is positive where the anion lies below the neutral.", "neutrals_whose_search_was_refined_in_PBE0-D3(BJ)_in_dft": ["CoCp(CO)(SMe2)", "Cp", "CoCp(SMe2)", "CO", "CoCp(CO)", "Me2S"]}, "checks_against_measurements": ["On 24 measured vertical ionisation energies of transition metals' compounds (d⁰ and d¹⁰ halides and oxides, metallocenes and two carbonyls), ωB97M-V is off by a mean of 0.22 eV (2.3%), which passes the limit of 5% that was set beforehand, as do its trends. It had no case like this one, so this counts as unchecked.", "On 23 measured adiabatic ionisation energies of transition metals' compounds (small oxides, carbonyls, Cp compounds and three monofluorides), ωB97M-V is off by a mean of 0.22 eV (2.9%), which passes the limit of 5% that was set beforehand, as do its trends. It had no case like this one, so this counts as unchecked.", "On 36 measured adiabatic electron affinities of transition metals' compounds (mostly oxides and carbonyls, with only two halides), ωB97M-V is off by a mean of 0.20 eV (9.8%), which passes the limit of 12% that was set beforehand, as do its trends. It had no case like this one, so this counts as unchecked.", "On 14 measured vertical detachment energies (two thirds of them of metal halides' closed-shell anions), ωB97M-V is off by a mean of 0.13 eV (2.7%), but that is too few to judge. It gave no value for 1 more. Its mean signed error is -2.0%, and its largest is 0.22 eV. Its differences between related molecules are 17% off, and 5 of the 5 that are clearly not zero have the right sign. The other methods' mean errors are PBE0-D3(BJ) 11.1% on 14, r²SCAN-D4 15.0% on 14, B2GP-PLYP-D3(BJ) 5.4% on 14, CCSD(T) 1.2% on 14.", "On 16 measured thresholds of dissociative ionisation (of halomethanes, three hydrides and three carbonyls), ωB97M-V is off by a mean of 0.25 eV (2.1%), which passes the limit of 3% that was set beforehand, as do its trends. It had no case like this one, so this counts as unchecked.", "Vertical affinities and the other thresholds have no check of their own."], "check_of_the_search": "120 of these molecules, of up to 25 atoms, were drawn at random and calculated again from other starts, with twice the search. Of 63 main-group ones, 59 kept their ionisation energies and adiabatic affinity within 0.05 eV (about 0.5% of an ionisation energy), and in 1 a value changed by over 0.2 eV or only one search found the ion. Of 57 with a transition metal, 54 kept their ionisation energies and adiabatic affinity within 0.05 eV (about 0.5% of an ionisation energy), and in none a value changed by over 0.2 eV or only one search found the ion.", "check_in_a_second_code": "Psi4 1.11 repeated ωB97M-V's single points for 56 small molecules drawn at random, from its own first guess and with no search for the electronic state. Of 99 adiabatic ionisation energies and affinities, 88 agree within 0.02 eV (about 0.2% of an ionisation energy, or 1% of an affinity), and 9 differ by over 0.1 eV. In 8 of those Psi4's total energies are the higher, as they would be if it stopped in a higher state. The median difference is 0.3 meV. ", "doubts": ["Some of these results are doubtful; see the notes after them."], "ionisation": {"vertical_ionisation_energy": {"eV": {"ωB97M-V": 6.14, "PBE0-D3(BJ)": 6.11, "r²SCAN-D4": 6.29, "B2GP-PLYP-D3(BJ)": 7.08}, "agreement": "They agree on its sign, and span 0.97 eV (16% of ωB97M-V's).", "of_which_eV": {"spin–orbit": 0.0}}, "adiabatic_ionisation_energy": {"eV": {"ωB97M-V": 5.77, "PBE0-D3(BJ)": 5.82, "r²SCAN-D4": 6.09, "B2GP-PLYP-D3(BJ)": 6.86}, "agreement": "They agree on its sign, and span 1.09 eV (19% of ωB97M-V's).", "of_which_eV": {"zero-point": 0.01, "spin–orbit": 0.0}}, "the_ion's_relaxation_from_the_neutral's_structure_in_ωB97M-V_eV": -0.38, "the_orbital_that_is_emptied_in_ωB97M-V": {"percent_on": {"Co 3d": 69, "C 2p": 21}, "rms_radius_Å": 1.4, "without_that_electron_it_is_a": "doublet"}}, "attachment": {"adiabatic_electron_affinity": {"the_ion_is": "rearranged", "eV": {"ωB97M-V": 1.49, "PBE0-D3(BJ)": 1.46, "r²SCAN-D4": 1.24, "B2GP-PLYP-D3(BJ)": -0.02}, "agreement": "They leave its sign open, as one is within 0.05 eV of zero, and span 1.51 eV (101% of ωB97M-V's).", "of_which_eV": {"zero-point": 0.1, "spin–orbit": 0.0}}, "anion's_vertical_detachment_energy": {"the_ion_is": "rearranged", "eV": {"ωB97M-V": 2.11, "PBE0-D3(BJ)": 1.9, "r²SCAN-D4": 1.95, "B2GP-PLYP-D3(BJ)": 2.13}, "agreement": "They agree on its sign, and span 0.23 eV (11% of ωB97M-V's).", "of_which_eV": {"spin–orbit": 0.0}}, "the_extra_electron's_orbital_in_the_relaxed_anion_in_ωB97M-V": {"percent_on": {"Co 3d": 84, "C 2p": 7}, "rms_radius_Å": 1.2, "without_that_electron_it_is_a": "triplet"}, "notes": ["At the neutral's structure, CoCp(CO)(SMe2)⁻ isn't bound in these calculations, so no vertical affinity is given.", "CoCp(CO)(SMe2)⁻ has 1 stretched or broken C–S bond (3.38 Å) and 1 new C–C contact at a bonding distance (1.53 Å).", "A spectrum is unlikely to show the adiabatic value, since that form is so unlike the neutral, and a barrier may lie between them.", "In ωB97M-V a doublet form of CoCp(CO)(SMe2)⁻ with its dimethyl sulfide whole, in loosely held pieces, lies 0.90 eV higher at 0 K, and gives an affinity of 0.58 eV. In the search's def2-SVP, the lowest form with the neutral's bonds is a doublet 1.6 eV above the lowest of all, and may not be a minimum.", "With its dipole of 2.8 D in ωB97M-V, the neutral may hold an electron very weakly at its own structure, farther out than these bases reach."]}, "breaking": {"a_threshold_is": "The least energy that an electron has to bring, for two parts at rest in their lowest forms. An ion can appear later than that, since no barrier or rate of breaking is calculated, and attachment happens only at the molecule's resonances, which aren't calculated either. A negative threshold means that the step gives out energy. To break a bond into neutrals or an ion pair, an electron usually has to excite the molecule first, which can take several eV more than the energy given. Only the breaks that are listed were calculated, and another, such as one within a ligand or the loss of H2 or HX, may need less.", "breaks": [{"parts": [{"species": "Co(CO)(SMe2)", "name": "carbonyl(dimethyl sulfide)cobalt", "spins": {"Co(CO)(SMe2)": "doublet", "Co(CO)(SMe2)⁺": "triplet", "Co(CO)(SMe2)⁻": "triplet"}, "in_ωB97M-V_eV": {"adiabatic ionisation energy": 5.63, "adiabatic electron affinity, to Co(CO)(SMe2)⁻ (rearranged)": 2.33}, "notes": ["Co(CO)(SMe2)⁻ has 1 stretched or broken C–S bond (4.01 Å) and 1 new Co–C contact at a bonding distance (2.05 Å).", "From starts with its ligands whole, no low form of Co(CO)(SMe2)⁻ was found that holds its electron."]}, {"species": "Cp", "name": "cyclopentadienyl radical", "spins": {"Cp": "doublet", "Cp⁺": "triplet", "Cp⁻": "singlet"}, "in_ωB97M-V_eV": {"adiabatic ionisation energy": 8.32, "adiabatic electron affinity": 1.78}}], "thresholds": [{"bond dissociation energy at 0 K": "CoCp(CO)(SMe2) → Co(CO)(SMe2) + Cp", "eV": {"ωB97M-V": 3.05, "PBE0-D3(BJ)": 3.03, "r²SCAN-D4": 3.38, "B2GP-PLYP-D3(BJ)": 4.71}, "agreement": "They agree on its sign, and span 1.68 eV (55% of ωB97M-V's).", "of_which_eV": {"zero-point": -0.21, "spin–orbit": -0.01}}, {"dissociative ionisation": "e⁻ + CoCp(CO)(SMe2) → Co(CO)(SMe2)⁺ + Cp + 2 e⁻", "eV": {"ωB97M-V": 8.68, "PBE0-D3(BJ)": 8.74, "r²SCAN-D4": 9.52, "B2GP-PLYP-D3(BJ)": 9.85}, "agreement": "They agree on its sign, and span 1.17 eV (13% of ωB97M-V's).", "of_which_eV": {"zero-point": -0.21, "spin–orbit": -0.01}, "dissociation_energy_of_CoCp(CO)(SMe2)⁺_into_these_in_ωB97M-V_eV": 2.91}, {"dissociative ionisation": "e⁻ + CoCp(CO)(SMe2) → Co(CO)(SMe2) + Cp⁺ + 2 e⁻", "eV": {"ωB97M-V": 11.37, "PBE0-D3(BJ)": 11.28, "r²SCAN-D4": 11.58, "B2GP-PLYP-D3(BJ)": 12.89}, "agreement": "They agree on its sign, and span 1.61 eV (14% of ωB97M-V's).", "of_which_eV": {"zero-point": -0.13, "spin–orbit": -0.01}, "dissociation_energy_of_CoCp(CO)(SMe2)⁺_into_these_in_ωB97M-V_eV": 5.6}, {"dissociative attachment": "e⁻ + CoCp(CO)(SMe2) → Co(CO)(SMe2)⁻ (rearranged) + Cp", "eV": {"ωB97M-V": 0.72, "PBE0-D3(BJ)": 0.77, "r²SCAN-D4": 1.04, "B2GP-PLYP-D3(BJ)": 1.7}, "agreement": "They agree on its sign, and span 0.98 eV (136% of ωB97M-V's).", "of_which_eV": {"zero-point": -0.38, "spin–orbit": 0.0}, "dissociation_energy_of_CoCp(CO)(SMe2)⁻_into_these_in_ωB97M-V_eV": 2.21}, {"dissociative attachment": "e⁻ + CoCp(CO)(SMe2) → Co(CO)(SMe2) + Cp⁻", "eV": {"ωB97M-V": 1.27, "PBE0-D3(BJ)": 1.3, "r²SCAN-D4": 1.7, "B2GP-PLYP-D3(BJ)": 2.87}, "agreement": "They agree on its sign, and span 1.60 eV (126% of ωB97M-V's).", "of_which_eV": {"zero-point": -0.21, "spin–orbit": -0.01}, "dissociation_energy_of_CoCp(CO)(SMe2)⁻_into_these_in_ωB97M-V_eV": 2.76}, {"ion pair": "e⁻ + CoCp(CO)(SMe2) → Co(CO)(SMe2)⁺ + Cp⁻ + e⁻", "eV": {"ωB97M-V": 6.9, "PBE0-D3(BJ)": 7.01, "r²SCAN-D4": 7.83, "B2GP-PLYP-D3(BJ)": 8.01}, "agreement": "They agree on its sign, and span 1.11 eV (16% of ωB97M-V's).", "of_which_eV": {"zero-point": -0.21, "spin–orbit": -0.01}}]}, {"parts": [{"species": "CoCp(SMe2)", "name": "(cyclopentadienyl)(dimethyl sulfide)cobalt", "spins": {"CoCp(SMe2)": "triplet", "CoCp(SMe2)⁺": "quartet", "CoCp(SMe2)⁻": "quartet"}, "in_ωB97M-V_eV": {"adiabatic ionisation energy": 5.86, "adiabatic electron affinity, to CoCp(SMe2)⁻ (rearranged)": 1.85}, "notes": ["CoCp(SMe2)⁻ has 1 stretched or broken C–S bond (3.56 Å) and 1 new Co–C contact at a bonding distance (2.03 Å).", "From starts with its ligands whole, no low form of CoCp(SMe2)⁻ was found that holds its electron."]}, {"species": "CO", "name": "carbon monoxide", "spins": {"CO": "singlet", "CO⁺": "doublet"}, "in_ωB97M-V_eV": {"adiabatic ionisation energy": 14.21}, "notes": ["No form of CO⁻ was found that holds its electron and lies less than 1 eV above CO, in ωB97X-D3(BJ) and without zero-point energy."]}], "thresholds": [{"bond dissociation energy at 0 K": "CoCp(CO)(SMe2) → CoCp(SMe2) + CO", "eV": {"ωB97M-V": 0.99, "PBE0-D3(BJ)": 1.29, "r²SCAN-D4": 2.0, "B2GP-PLYP-D3(BJ)": 2.22}, "agreement": "They agree on its sign, and span 1.23 eV (124% of ωB97M-V's).", "of_which_eV": {"zero-point": -0.15, "spin–orbit": 0.0}}, {"dissociative ionisation": "e⁻ + CoCp(CO)(SMe2) → CoCp(SMe2)⁺ + CO + 2 e⁻", "eV": {"ωB97M-V": 6.85, "PBE0-D3(BJ)": 7.07, "r²SCAN-D4": 7.99, "B2GP-PLYP-D3(BJ)": 8.48}, "agreement": "They agree on its sign, and span 1.63 eV (24% of ωB97M-V's).", "of_which_eV": {"zero-point": -0.12, "spin–orbit": 0.0}, "dissociation_energy_of_CoCp(CO)(SMe2)⁺_into_these_in_ωB97M-V_eV": 1.08}, {"dissociative ionisation": "e⁻ + CoCp(CO)(SMe2) → CoCp(SMe2) + CO⁺ + 2 e⁻", "eV": {"ωB97M-V": 15.2, "PBE0-D3(BJ)": 15.26, "r²SCAN-D4": 15.84, "B2GP-PLYP-D3(BJ)": 16.24}, "agreement": "They agree on its sign, and span 1.04 eV (7% of ωB97M-V's).", "of_which_eV": {"zero-point": -0.14, "spin–orbit": 0.0}, "dissociation_energy_of_CoCp(CO)(SMe2)⁺_into_these_in_ωB97M-V_eV": 9.43}, {"dissociative attachment": "e⁻ + CoCp(CO)(SMe2) → CoCp(SMe2)⁻ (rearranged) + CO", "eV": {"ωB97M-V": -0.86, "PBE0-D3(BJ)": -0.46, "r²SCAN-D4": 0.32, "B2GP-PLYP-D3(BJ)": 0.81}, "agreement": "They disagree on its sign, and span 1.67 eV (194% of ωB97M-V's).", "of_which_eV": {"zero-point": -0.31, "spin–orbit": 0.0}, "dissociation_energy_of_CoCp(CO)(SMe2)⁻_into_these_in_ωB97M-V_eV": 0.63}, {"ion pair": "e⁻ + CoCp(CO)(SMe2) → CoCp(SMe2)⁻ (rearranged) + CO⁺ + e⁻", "eV": {"ωB97M-V": 13.36, "PBE0-D3(BJ)": 13.52, "r²SCAN-D4": 14.16, "B2GP-PLYP-D3(BJ)": 14.83}, "agreement": "They agree on its sign, and span 1.47 eV (11% of ωB97M-V's).", "of_which_eV": {"zero-point": -0.31, "spin–orbit": 0.0}}]}, {"parts": [{"species": "CoCp(CO)", "name": "carbonyl(cyclopentadienyl)cobalt", "spins": {"CoCp(CO)": "triplet", "CoCp(CO)⁺": "quartet", "CoCp(CO)⁻": "doublet"}, "in_ωB97M-V_eV": {"adiabatic ionisation energy": 7.19, "adiabatic electron affinity": 0.83}}, {"species": "Me2S", "name": "dimethyl sulfide", "spins": {"Me2S": "singlet", "Me2S⁺": "doublet"}, "in_ωB97M-V_eV": {"adiabatic ionisation energy": 8.57}, "notes": ["No form of Me2S⁻ was found that holds its electron and lies less than 1 eV above Me2S, in ωB97X-D3(BJ) and without zero-point energy."]}], "thresholds": [{"bond dissociation energy at 0 K": "CoCp(CO)(SMe2) → CoCp(CO) + Me2S", "eV": {"ωB97M-V": 0.59, "PBE0-D3(BJ)": 0.65, "r²SCAN-D4": 1.12, "B2GP-PLYP-D3(BJ)": 1.66}, "agreement": "They agree on its sign, and span 1.07 eV (181% of ωB97M-V's).", "of_which_eV": {"zero-point": -0.1, "spin–orbit": 0.0}}, {"dissociative ionisation": "e⁻ + CoCp(CO)(SMe2) → CoCp(CO)⁺ + Me2S + 2 e⁻", "eV": {"ωB97M-V": 7.78, "PBE0-D3(BJ)": 7.92, "r²SCAN-D4": 8.7, "B2GP-PLYP-D3(BJ)": 9.4}, "agreement": "They agree on its sign, and span 1.62 eV (21% of ωB97M-V's).", "of_which_eV": {"zero-point": -0.1, "spin–orbit": 0.0}, "dissociation_energy_of_CoCp(CO)(SMe2)⁺_into_these_in_ωB97M-V_eV": 2.02}, {"dissociative ionisation": "e⁻ + CoCp(CO)(SMe2) → CoCp(CO) + Me2S⁺ + 2 e⁻", "eV": {"ωB97M-V": 9.16, "PBE0-D3(BJ)": 9.09, "r²SCAN-D4": 9.5, "B2GP-PLYP-D3(BJ)": 10.18}, "agreement": "They agree on its sign, and span 1.09 eV (12% of ωB97M-V's).", "of_which_eV": {"zero-point": -0.14, "spin–orbit": 0.0}, "dissociation_energy_of_CoCp(CO)(SMe2)⁺_into_these_in_ωB97M-V_eV": 3.39}, {"dissociative attachment": "e⁻ + CoCp(CO)(SMe2) → CoCp(CO)⁻ + Me2S", "eV": {"ωB97M-V": -0.24, "PBE0-D3(BJ)": -0.16, "r²SCAN-D4": 0.06, "B2GP-PLYP-D3(BJ)": 1.3}, "agreement": "They disagree on its sign, and span 1.54 eV (642% of ωB97M-V's).", "of_which_eV": {"zero-point": -0.17, "spin–orbit": -0.01}, "dissociation_energy_of_CoCp(CO)(SMe2)⁻_into_these_in_ωB97M-V_eV": 1.25}, {"ion pair": "e⁻ + CoCp(CO)(SMe2) → CoCp(CO)⁻ + Me2S⁺ + e⁻", "eV": {"ωB97M-V": 8.33, "PBE0-D3(BJ)": 8.28, "r²SCAN-D4": 8.44, "B2GP-PLYP-D3(BJ)": 9.82}, "agreement": "They agree on its sign, and span 1.54 eV (18% of ωB97M-V's).", "of_which_eV": {"zero-point": -0.21, "spin–orbit": -0.01}}]}], "notes": ["In ωB97M-V the lowest dissociative ionisation here is e⁻ + CoCp(CO)(SMe2) → CoCp(SMe2)⁺ + CO + 2 e⁻, at 6.85 eV. It's the lowest in the other methods too.", "In ωB97M-V the lowest dissociative attachment here is e⁻ + CoCp(CO)(SMe2) → CoCp(SMe2)⁻ (rearranged) + CO, at -0.86 eV. Another is lower in r²SCAN-D4.", "Of the thresholds given, the lowest whose ion keeps its own bonds is e⁻ + CoCp(CO)(SMe2) → CoCp(CO)⁻ + Me2S, at -0.24 eV."]}, "structures": [{"species": "CoCp(CO)(SMe2)", "spin": "singlet", "spins_relaxed": ["singlet", "triplet"], "electronic_energies_of_other_low_spins_over_this_one_eV": {"triplet": {"ωB97M-V": 0.11, "PBE0-D3(BJ)": 0.15, "r²SCAN-D4": 0.58, "B2GP-PLYP-D3(BJ)": 1.67}}, "in_ωB97X-D3(BJ)": {"parts": [{"part": "Co", "count": 1, "Hirshfeld_charge_e": -0.07}, {"part": "Cp", "count": 1, "distances_Å": {"Co–C": [2.041, 2.101, 2.102, 2.108, 2.108]}, "Hirshfeld_charge_e": -0.07}, {"part": "CO", "count": 1, "distances_Å": {"Co–C": 1.725}, "Hirshfeld_charge_e": -0.11}, {"part": "SMe2", "count": 1, "distances_Å": {"Co–S": 2.16}, "Hirshfeld_charge_e": 0.24}], "angles_degrees": {"C–Co–Cp": [137], "C–Co–S": [94], "Cp–Co–S": [129]}, "zero_point_energy_eV": 4.695, "atoms_Å": "Co 0.000 0.000 0.000; C 0.010 -1.965 -0.764; C 1.088 -1.793 0.130; C 0.556 -1.440 1.425; C -0.852 -1.395 1.331; C -1.190 -1.658 -0.039; H 0.073 -2.239 -1.816; H 2.146 -1.911 -0.105; H 1.149 -1.250 2.320; H -1.552 -1.165 2.133; H -2.200 -1.678 -0.448; C -1.039 1.158 -0.743; O -1.709 1.959 -1.237; C 1.027 2.842 1.176; S 1.623 1.394 0.295; C 2.043 2.173 -1.268; H 0.683 2.497 2.160; H 0.184 3.300 0.641; H 1.842 3.570 1.302; H 2.389 1.377 -1.939; H 1.160 2.656 -1.710; H 2.848 2.908 -1.120"}}, {"species": "CoCp(CO)(SMe2)⁺", "spin": "doublet", "⟨S²⟩_in_ωB97M-V": 0.78, "spins_relaxed": ["doublet", "quartet"], "starts_relaxed": {"by the learned potential": 56, "by DFT": 5}, "in_ωB97X-D3(BJ)": {"parts": [{"part": "Co", "count": 1, "Hirshfeld_charge_e": 0.13, "Hirshfeld_spin": 0.97}, {"part": "Cp", "count": 1, "distances_Å": {"Co–C": [2.063, 2.076, 2.114, 2.134, 2.137]}, "Hirshfeld_charge_e": 0.3, "Hirshfeld_spin": 0.01}, {"part": "CO", "count": 1, "distances_Å": {"Co–C": 1.827}, "Hirshfeld_charge_e": 0.14, "Hirshfeld_spin": 0.0}, {"part": "SMe2", "count": 1, "distances_Å": {"Co–S": 2.225}, "Hirshfeld_charge_e": 0.43, "Hirshfeld_spin": 0.01}], "angles_degrees": {"C–Co–Cp": [127], "C–Co–S": [101], "Cp–Co–S": [128]}, "zero_point_energy_eV": 4.706, "atoms_Å": "Co 0.000 0.000 0.000; C 0.207 -1.818 -1.058; C 1.217 -1.664 -0.068; C 0.587 -1.642 1.235; C -0.795 -1.685 1.040; C -1.041 -1.752 -0.395; H 0.360 -1.880 -2.136; H 2.293 -1.657 -0.246; H 1.104 -1.549 2.190; H -1.562 -1.649 1.814; H -2.022 -1.812 -0.867; C -1.463 1.082 0.171; O -2.390 1.712 0.305; C 0.989 3.095 0.645; S 1.647 1.442 0.399; C 2.445 1.640 -1.202; H 0.414 3.086 1.581; H 0.348 3.400 -0.192; H 1.831 3.794 0.751; H 2.891 0.675 -1.475; H 1.725 1.951 -1.971; H 3.241 2.390 -1.104"}}, {"species": "CoCp(CO)(SMe2)⁻", "spin": "doublet", "⟨S²⟩_in_ωB97M-V": 0.78, "spins_relaxed": ["doublet", "quartet"], "electronic_energies_of_other_low_spins_over_this_one_eV": {"quartet": {"ωB97M-V": 0.34, "PBE0-D3(BJ)": 0.39, "r²SCAN-D4": 0.91, "B2GP-PLYP-D3(BJ)": 0.48}}, "starts_relaxed": {"by the learned potential": 28, "by DFT": 9}, "in_ωB97X-D3(BJ)": {"parts": [{"part": "Co", "count": 1, "Hirshfeld_charge_e": 0.06, "Hirshfeld_spin": 0.99}, {"part": "Cp", "count": 1, "distances_Å": {"Co–C": [2.097, 2.152, 2.172, 2.197, 2.201]}, "Hirshfeld_charge_e": -0.33, "Hirshfeld_spin": 0.05}, {"part": "CO", "count": 1, "distances_Å": {"Co–C": 1.888}, "Hirshfeld_charge_e": -0.32, "Hirshfeld_spin": -0.07}, {"part": "SMe2", "count": 1, "distances_Å": {"Co–S": 2.195}, "Hirshfeld_charge_e": -0.41, "Hirshfeld_spin": 0.02}], "angles_degrees": {"C–Co–Cp": [127], "C–Co–S": [91], "Cp–Co–S": [141]}, "zero_point_energy_eV": 4.598, "atoms_Å": "Co 0.000 0.000 0.000; C -1.655 0.600 1.139; C -0.538 1.400 1.542; C -0.128 2.154 0.413; C -0.996 1.843 -0.675; C -1.963 0.903 -0.222; H -2.191 -0.104 1.777; H -0.058 1.378 2.521; H 0.734 2.821 0.368; H -0.912 2.235 -1.689; H -2.762 0.461 -0.817; C 0.034 -1.712 0.795; O 0.372 -1.937 1.952; C -0.463 -2.883 -0.059; S 1.606 -0.559 -1.388; C 1.919 0.945 -2.355; H -1.433 -2.623 -0.515; H -0.553 -3.805 0.542; H 0.244 -3.034 -0.891; H 1.048 1.220 -2.971; H 2.162 1.800 -1.704; H 2.775 0.775 -3.030"}}], "notes_on_the_results": {"doubts": ["ωB97M-V lies 0.40 eV outside the other functionals' range for e⁻ + CoCp(CO)(SMe2) → CoCp(SMe2)⁻ (rearranged) + CO, so the main value is unsure. In smaller compounds of transition metals where it did so, CCSD(T) usually lay towards the others.", "The double hybrid lies 1.39 eV outside the other functionals' range for e⁻ + CoCp(CO)(SMe2) → CoCp(CO)⁻ + Me2S⁺ + e⁻ (and over 0.6 eV for the adiabatic ionisation energy, the vertical ionisation energy, the adiabatic electron affinity and 8 more thresholds). Either side may be wrong, as where one determinant describes a species badly.", "The triplet of CoCp(CO)(SMe2) lies too close to its singlet to be sure of its spin.", "In the reference determinant of B2GP-PLYP-D3(BJ), CoCp(CO)(SMe2)⁻ is a mixture of spins (⟨S²⟩ is 0.98, against 0.75 for a pure doublet), which makes B2GP-PLYP-D3(BJ) less sure.", "In the reference determinant of B2GP-PLYP-D3(BJ), Co(CO)(SMe2) is a mixture of spins (⟨S²⟩ is 1.55, against 0.75 for a pure doublet), which makes B2GP-PLYP-D3(BJ) less sure.", "In B2GP-PLYP-D3(BJ), Co(CO)(SMe2) slid away from the electronic state that it started in.", "In the reference determinant of B2GP-PLYP-D3(BJ), Co(CO)(SMe2)⁻ is a mixture of spins (⟨S²⟩ is 2.21, against 2.00 for a pure triplet), which makes B2GP-PLYP-D3(BJ) less sure.", "The methods disagree on the spin of CoCp(SMe2)⁻: the doublet is lower in r²SCAN-D4, by up to 0.39 eV. The relaxed CoCp(SMe2)⁻ is taken as the quartet in every method.", "The methods disagree on the spin of CoCp(CO)⁺: the doublet is lower in r²SCAN-D4, by up to 0.11 eV. The relaxed CoCp(CO)⁺ is taken as the quartet in every method.", "In ωB97M-V, CoCp(CO)⁻ is a mixture of spins (⟨S²⟩ is 0.94, against 0.75 for a pure doublet), and no energy is corrected for that.", "In B2GP-PLYP-D3(BJ), CoCp(CO)(SMe2)⁺ at the neutral's structure slid away from the electronic state that it started in.", "In the reference determinant of B2GP-PLYP-D3(BJ), CoCp(CO)(SMe2) at the anion's structure is a mixture of spins (⟨S²⟩ is 2.48, against 2.00 for a pure triplet), which makes B2GP-PLYP-D3(BJ) less sure."]}, "run_times": ["ωB97X-D3(BJ) relaxations of a neutral species, with its vibrations, and its single points in four functionals and with spin–orbit coupling, and its ions at that structure, its Hartree–Fock orbitals and its dipole in small fields, in PySCF (22 atoms): 1,564 s on 16 vCPUs (AMD EPYC).", "search over the ions' shapes, conformers and spins, with the learned potential OrbMol-v2, 6 runs (9 to 22 atoms): 28 to 227 s each on 4 vCPUs (AMD EPYC).", "ωB97X-D3(BJ) relaxations of a cation, with its vibrations, and its single points in four functionals and with spin–orbit coupling, in PySCF (22 atoms): 3,366 s on 16 vCPUs (Intel Xeon).", "ωB97X-D3(BJ) relaxations of an anion, with its vibrations, and its single points in four functionals and with spin–orbit coupling, in PySCF (22 atoms): 4,552 s on 16 vCPUs (AMD EPYC).", "ωB97X-D3(BJ) relaxations of an anion, with its vibrations, and its single points in four functionals and with spin–orbit coupling, in PySCF (22 atoms): 4,586 s on 32 vCPUs (AMD EPYC).", "ωB97X-D3(BJ) relaxations of an anion, with its vibrations, and its single points in four functionals and with spin–orbit coupling, in PySCF, 3 runs (13 to 22 atoms): 1,872 to 5,898 s each on 8 vCPUs (AMD EPYC, Intel Xeon).", "search over shapes, conformers and spins, with the learned potential OrbMol-v2 (12 atoms): 30 s on 4 vCPUs (AMD EPYC).", "ωB97X-D3(BJ) relaxations of a neutral species, with its vibrations, and its single points in four functionals and with spin–orbit coupling, and its ions at that structure, its Hartree–Fock orbitals and its dipole in small fields, in PySCF, 3 runs (12 to 20 atoms): 1,928 to 2,187 s each on 8 vCPUs (AMD EPYC, Intel Xeon).", "ωB97X-D3(BJ) relaxations of a cation, with its vibrations, and its single points in four functionals and with spin–orbit coupling, in PySCF, 3 runs (12 to 20 atoms): 1,116 to 2,237 s each on 8 vCPUs (AMD EPYC).", "ωB97X-D3(BJ) relaxations of an anion, in PySCF, 2 runs (12 to 20 atoms): 2,522 to 6,768 s each on 8 vCPUs (AMD EPYC).", "ωB97X-D3(BJ) relaxations of an anion, with its vibrations, and its single points in four functionals and with spin–orbit coupling, in PySCF, 2 runs (10 to 12 atoms): 441 to 3,243 s each on 4 vCPUs (AMD EPYC, Intel Xeon).", "ωB97X-D3(BJ) relaxations of a neutral species, with its vibrations, and its single points in four functionals and with spin–orbit coupling, and its ions at that structure, its Hartree–Fock orbitals and its dipole in small fields, in PySCF, 3 runs (2 to 10 atoms): 21 to 519 s each on 4 vCPUs (AMD EPYC).", "ωB97X-D3(BJ) relaxations of a cation, with its vibrations, and its single points in four functionals and with spin–orbit coupling, in PySCF, 3 runs (2 to 10 atoms): 26 to 537 s each on 4 vCPUs (AMD EPYC).", "ωB97X-D3(BJ) relaxations of an anion, in PySCF, 2 runs (2 to 9 atoms): 14 to 109 s each on 4 vCPUs (AMD EPYC)."]}